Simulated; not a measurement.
{"formula": "NaAlO2", "space_group": "R-3m", "property": "orbital make-up of the electronic states", "method": {"name": "r²SCAN, with Löwdin's projections of the states", "program": "our DFT code", "known_error": "In our tests on 61 crystals, our DFT code and VASP agreed within 0.05 eV on a centre and 1 point on a share nine times in ten, but another choice of orbitals often changes a share by 10 to 60% of itself, and typically moves a centre by 0.1 eV, or by 0.3 for an early metal's d and 0.7 for a metal's p."}, "notes": ["Our DFT code projects the states on free atoms' orbitals, made orthogonal by Löwdin's method, and our own script averages over energy, so counts and shares are approximate.", "A shell's centre is the mean energy of the middle 80% of its filled states, over all its element's atoms, and its marks are the means around their 10% and 90% points. Its count includes its share of the bonds, so a formally empty shell has one too.", "What a shell has below the lowest energy that is counted, as in the 2s bands of N, O and F, is left out, so its count can be short.", "Energies are from the valence-band top, and states are counted down to −12 eV. A shell may have gaps between its marks, so its centre is a mean and needn't be a level. Weight in a distant band can pull a mark far out, and the centre too.", "The shares of the highest filled and the lowest empty state are means over any states that are degenerate with them. Those within 0.3 eV can differ, since a flatter band nearby can outweigh that state.", "The remaining notes are on the crystal's structure and ground state.", "The measured crystal that matches it was made under high pressure, and may be only metastable at normal pressure.", "A real form can lie above another if it is made at high pressure or temperature. DFT can also misrank two forms, as r²SCAN puts rutile above anatase, and hcp Co above bcc.", "The gap in r²SCAN is typically 20 to 30% too narrow, by our tests."], "caution": "Some of these results are doubtful; see the notes after them.", "values": {"filled_shells": {"Al 3p": {"electrons_per_atom": 0.7, "centre_eV": -3.11, "lower_mark_eV": -4.3, "upper_mark_eV": -1.4}, "O 2p": {"electrons_per_atom": 5.2, "centre_eV": -1.92, "lower_mark_eV": -4.4, "upper_mark_eV": -0.4}}, "shares_within_0.3_eV_of_the_valence_band_top_percent": {"O 2p": 97, "Al 3p": 1, "the rest": 2}, "shares_within_0.3_eV_of_the_conduction_band_bottom_percent": {"O 2p": 3, "Al 3p": 1, "the rest": 97}, "shares_of_the_highest_filled_state_percent": {"O 2p": 99, "the rest": 1}, "shares_of_the_lowest_empty_state_percent": {"the rest": 100}}, "structure": {"cell": {"a": 2.865, "c": 15.842}, "sites": [["Na", "3a", 0, 0, 0], ["Al", "3b", 0, 0, 0.5], ["O", "6c", 0, 0, 0.2298]], "relaxed_in": "r²SCAN", "starting_structure": "a measured one from the Crystallography Open Database"}, "ground_state": {"method": "r²SCAN", "program": "our DFT code", "energy_above_hull_meV_per_atom": 29, "magnetic_order": "none"}, "notes_on_the_results": {"notes": ["The rest of the states lies in shells that aren't named, such as most elements' outer s, or in no orbital, as between the atoms. At the conduction-band bottom it is so large that the named shells are a poor description. Most metals' empty p shells aren't projected on, so their neighbours' counts and shares take in part of that weight.", "The remaining notes are on the crystal's structure and ground state.", "The crystal lies 29 meV per atom above another structure of this formula, one from the Materials Project in space group Pna2_1."]}, "run_times": {"this_property": ["Our DFT code, r²SCAN single point with density of states (4 atoms, 10×10×10 k-mesh, 23×23×23 k-mesh for the density of states): 16 s on 4 vCPUs (AMD EPYC)."]}}